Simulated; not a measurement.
{"formula": "C13H18N2O4", "space_group": "Cc", "property": "Bader charges", "method": {"name": "r²SCAN+rVV10, with Bader's analysis of the density", "program": "our DFT code", "known_error": "In our tests on over 100 crystals, our DFT code's and VASP's mean charges of an element differed by 0.01 e in the median, and by about 0.3 e at most, in perchlorates, where our DFT code's match a calculation with all the electrons."}, "notes": ["Sites are numbered by element in the order of the structure's list, and are given only where an element's atoms differ by 0.05 e or more.", "A Bader charge is not an oxidation state: in a salt it's usually smaller, and in an alloy it also counts how the atoms share the space.", "Our own script averages the atoms' charges, and gives any maximum of the density on a bond between two like atoms of a non-metal or metalloid to those atoms.", "The remaining notes are on the crystal's structure and ground state.", "In a crystal of molecules, the gap in r²SCAN+rVV10 was typically 35 to 45% narrower than by G₀W₀ in our tests."], "caution": "The crystal's structure or ground state is in some doubt; see the notes after the results.", "structure": {"cell": {"a": 11.342, "b": 12.901, "c": 8.939, "beta": 96.65}, "sites": [["C", "4a", 0, 0.0426, 0], ["C", "4a", -0.0031, 0.2457, 0.107], ["C", "4a", 0.0507, 0.1236, 0.9235], ["C", "4a", 0.0488, 0.2237, 0.9741], ["C", "4a", 0.1918, 0.1784, 0.5881], ["C", "4a", 0.2388, 0.1881, 0.4387], ["C", "4a", 0.2396, 0.2843, 0.3673], ["C", "4a", 0.2826, 0.2944, 0.2291], ["C", "4a", 0.2834, 0.1021, 0.3684], ["C", "4a", 0.3267, 0.2085, 0.1588], ["C", "4a", 0.3271, 0.1122, 0.2304], ["C", "4a", 0.3713, 0.2185, 0.0087], ["C", "4a", 0.4504, 0.4335, 0.6277], ["H", "4a", 0.0278, 0.4014, 0.1178], ["H", "4a", 0.0253, 0.433, 0.5303], ["H", "4a", 0.0912, 0.1067, 0.8224], ["H", "4a", 0.0858, 0.2872, 0.9153], ["H", "4a", 0.0955, 0.1897, 0.5759], ["H", "4a", 0.1337, 0.456, 0.6572], ["H", "4a", 0.1654, 0.4765, 0.9132], ["H", "4a", 0.2114, 0.1021, 0.6375], ["H", "4a", 0.206, 0.3519, 0.4207], ["H", "4a", 0.23, 0.2373, 0.6675], ["H", "4a", 0.2594, 0.3937, 0.8821], ["H", "4a", 0.281, 0.3694, 0.1743], ["H", "4a", 0.2861, 0.0268, 0.4232], ["H", "4a", 0.3618, 0.0452, 0.1769], ["H", "4a", 0.408, 0.4895, 0.6941], ["H", "4a", 0.4172, 0.3197, 0.7819], ["H", "4a", 0.4585, 0.1515, 0.7682], ["H", "4a", 0.4987, 0.4633, 0.9609], ["O", "4a", 0.0925, 0.4798, 0.5599], ["O", "4a", 0.205, 0.4452, 0.8322], ["O", "4a", 0.3679, 0.3073, 0.9468], ["O", "4a", 0.4107, 0.139, 0.9495], ["N", "4a", -0.0104, 0.3395, 0.1653], ["N", "4a", 0.4511, 0.335, 0.6792]], "relaxed_in": "r²SCAN+rVV10", "starting_structure": "a measured one from the Crystallography Open Database"}, "values": {"mean_charges_e": {"C": 0.23, "H": 0.27, "O": -1.29, "N": -1.37}, "charges_of_unlike_sites_e": {"C1": 0.03, "C2": 1.13, "C3": -0.02, "C4": 0.01, "C5": -0.02, "C6": -0.02, "C7": -0.04, "C8": -0.04, "C9": -0.04, "C10": -0.03, "C11": -0.05, "C12": 1.69, "C13": 0.45, "H1": 0.52, "H2": 0.64, "H3": 0.07, "H4": 0.1, "H5": 0.03, "H6": 0.65, "H7": 0.63, "H8": 0.02, "H9": 0.07, "H10": 0.03, "H11": 0.63, "H12": 0.06, "H13": 0.06, "H14": 0.06, "H15": 0.11, "H16": 0.55, "H17": 0.52, "H18": 0.09}, "mean_basin_volumes_Å3": {"C": 10.2, "H": 4.8, "O": 18.3, "N": 14.9}}, "ground_state": {"method": "r²SCAN+rVV10", "program": "our DFT code", "energy_above_hull_meV_per_atom": 116, "magnetic_order": "none"}, "notes_on_the_results": {"notes": ["The remaining notes are on the crystal's structure and ground state.", "Its volume ends 9% smaller and its cell's a ends 7% shorter than in the measured structure from which it began. The calculation leaves out thermal and zero-point expansion."]}, "run_times": {"this_property": ["Our DFT code, r²SCAN+rVV10 single point with Bader charges (74 atoms, 75 k-points): 44 s on 16 vCPUs (AMD EPYC)."]}}